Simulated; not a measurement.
{"formula": "V2Te2O9", "space_group": "Fdd2", "property": "elastic stiffness", "method": {"name": "r²SCAN, from the stresses under strains of about 1% with the atoms relaxed, at 0 K", "program": "dft", "known_error": "In our tests of r²SCAN on semiconductors and insulators without moments, the bulk modulus was typically 6% from the measured one (167 crystals), and the shear modulus 4%, mostly too high (57)."}, "notes": ["The constants are the independent ones, in Voigt's notation, with x along a and y in the plane of a and b.", "The first three moduli are a polycrystal's, as Hill's means of Reuss's and Voigt's bounds, and they give the sound speeds and the Debye temperature. The hydrostatic bulk modulus is a single crystal's, in the limit of zero pressure. The minimum conductivity is Cahill's estimate of what vibrations alone would carry in the same solid fully disordered, at high temperature, and isn't the crystal's.", "An elastically stable crystal can still have unstable vibrations.", "The values leave out spin–orbit coupling.", "The remaining notes are on the crystal's structure and ground state.", "In our tests on thirteen oxides of pentavalent V, the gap in r²SCAN was from 13% narrower than the measured one to 30% wider, and more often wider."], "structure": {"cell": {"a": 6.82, "b": 28.246, "c": 7.191}, "sites": [["V", "16b", 0.0518, 0.1594, 0], ["Te", "16b", 0.0668, 0.2024, 0.4535], ["O", "8a", 0, 0, 0.1203], ["O", "16b", 0.0036, 0.0961, 0.2053], ["O", "16b", 0.0221, 0.3055, 0.7089], ["O", "16b", 0.035, 0.108, 0.8248], ["O", "16b", 0.1053, 0.2022, 0.8634]], "relaxed_in": "r²SCAN", "starting_structure": "a measured one from the Crystallography Open Database"}, "values": {"bulk_modulus_GPa": 39.5, "shear_modulus_GPa": 27.2, "young_modulus_GPa": 66.3, "poisson_ratio": 0.22, "elastically_stable": true, "elastic_constants_GPa": {"C11": 75.7, "C12": 14.9, "C13": 27.9, "C22": 75.8, "C23": 15.3, "C33": 90.4, "C44": 16.6, "C55": 33.1, "C66": 29.6}, "density_g_per_cm3": 4.8, "hydrostatic_bulk_modulus_GPa": 39.1, "bulk_modulus_bounds_GPa": [39.1, 39.8], "shear_modulus_bounds_GPa": [26.2, 28.1], "universal_anisotropy_index": 0.38, "bulk_over_shear_modulus": 1.45, "young_moduli_along_x_y_z_GPa": [65.7, 71.7, 78.8], "linear_compressibilities_along_x_y_z_per_TPa": [8.77, 10.1, 6.64], "longitudinal_sound_speed_km_per_s": 3.97, "transverse_sound_speed_km_per_s": 2.38, "mean_sound_speed_km_per_s": 2.63, "debye_temperature_K": 330, "minimum_lattice_thermal_conductivity_W_per_m_K": 0.86}, "ground_state": {"method": "r²SCAN", "program": "dft", "energy_above_hull_meV_per_atom": 0, "magnetic_order": "none"}, "run_times": {"this_property": ["r²SCAN relaxation in a fixed cell for the elastic constants, 4 runs (26 atoms, 64 k-points): from 11 s (1 step) to 51 s (8 steps) on 16 vCPUs (AMD EPYC), summing to 2.2 min.", "r²SCAN relaxation in a fixed cell for the elastic constants, 2 runs (26 atoms, 64 k-points): 5 s (8 steps) and 5 s (7 steps) on one H100 GPU.", "r²SCAN relaxation in a fixed cell for the elastic constants (26 atoms, 64 k-points, 7 steps): 2.4 min on 4 vCPUs (Intel Xeon 6975P-C).", "Together these used 44 vCPU-minutes and 10 s of an H100."]}}